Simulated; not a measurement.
{"formula": "MnSi", "space_group": "P2_13", "property": "vacancy", "of": {"defect": "Mn vacancy", "charge": 0}, "method": {"name": "r²SCAN supercell, relaxed in a fixed cell", "program": "dft", "known_error": "In 25 pure metals the vacancy's energy was 0.3 eV from the measured one on average and up to 1.1 eV off; no alloy or metallic compound was checked, and of magnetic compounds only two oxides, whose O vacancies were 0.3 and 0.9 eV too high."}, "notes": ["It is in a ferromagnetic supercell of 72 atoms that repeats every 10.2 Å.", "In the compound the chemical potential of Mn is at most its element's, and wherever it is lower, the vacancy costs less by as much.", "The remaining notes are on the crystal's structure and ground state.", "r²SCAN can give a metal moments that are too large, or that the real one lacks, and can choose the wrong order."], "structure": {"cell": {"a": 4.556}, "sites": [["Mn", "4a", 0.1109, 0.1109, 0.1109], ["Si", "4a", 0.4047, 0.4047, 0.4047]], "relaxed_in": "r²SCAN", "starting_structure": "a measured one from the Crystallography Open Database"}, "values": {"formation_energy_with_its_atom_put_in_its_element_eV": 1.77, "the_same_with_no_atom_moved_eV": 2.19, "element_as": "antiferromagnetic δ-Mn (space group Im-3m, lower in r²SCAN than its usual form)", "change_of_net_moment_muB": -3.1}, "ground_state": {"method": "r²SCAN", "program": "dft", "energy_above_hull_meV_per_atom": 0, "magnetic_order": "ferromagnetic"}, "notes_on_the_results": {"notes": ["Relaxing moves the nearest atoms: 7 Si by 0.01 to 0.21 Å inwards.", "A learned potential (PET-OMat) gave DFT its first guess, and found no other low minimum by pushing the atoms around this vacancy."]}, "run_times": {"this_property": ["The learned potential PET-OMat, relaxations of a supercell with a vacancy (71 atoms, 1 defect position): 28 s on 16 vCPUs (AMD EPYC).", "r²SCAN relaxation in a fixed cell, 2 runs (3×3×3 k-mesh, spin-polarised): 19 min (72 atoms, 4 steps) and 40 min (71 atoms, 5 steps) on 16 vCPUs.", "r²SCAN single point (8 atoms, 1,458 k-points, spin-polarised): 32 s on 4 vCPUs (AMD EPYC).", "r²SCAN single point, 2 runs (spin-polarised): 19 s (8 atoms, 243 k-points) and 4.9 min (71 atoms, 3×3×3 k-mesh) on 16 vCPUs (AMD EPYC).", "r²SCAN single point (71 atoms, 162 k-points, spin-polarised): 37 min on 32 vCPUs (AMD EPYC).", "Together these used 37 vCPU-hours.", "Its runs, timed or not, include those on the perfect crystal, but not any shared ones behind its element's energy."]}}